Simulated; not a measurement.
{"material": "amorphous SiO₂/largely crystalline HfO₂ with an oxide layer of Nb, at 3.6×10¹⁴ cations/cm²", "family": "thinner and thicker dipole layers between amorphous silica and largely crystalline hafnia", "design": {"dopant": "Nb", "codopant": null, "share": 50, "cations": 4}, "added_cations_1e14_per_cm2": {"Nb": 3.63}, "method": "Learned potentials made this structure. NEP89 quenched the two films, and PET-MAD relaxed them, and then, with every mass set to 25 u, melted the middle of the stack at 5000 K, held it at 3200 K for 4.5 ps, cooled it to 1400 K in 9 ps and then to 100 K, and relaxed it. r²SCAN at 500 eV (PAW, Γ point, dipole correction) then relaxed it for up to 12 steps, towards 0.12 eV/Å. Atoms tagged 0 stayed where the potentials put them, and those tagged 2 moved as one body. The undoped stacks' and crystalline oxides' values were calculated beforehand in the DFT code, with the same PAW files. A threshold shift is the vacuum step of a blank, which is the same stack with a layer of HfO₂, less this stack's. The blank's layer has as many cations as this one. What HSE06 adds to the blank is taken from a blank with eight. No cell was tested for whether bonds still join the silica to the hafnia.", "check_against_measurements": "At this dose the method failed its check. With La, Al and Y, mean shifts from the blank were 0.165 V off, where predicting no shift gives 0.166, though the three came out in the measured order. From the stack with no layer, which wasn't the check's zero, they were 0.05 V off. The measured values were interpolated or scaled from other doses, and the other elements and quantities are unchecked at this one. No measured shift was compared for Nb.", "limits": "There is no silicon channel, gate metal or fixed charge, and the layer was put at the interface by hand. The potentials have no explicit long-range electrostatics. PET-MAD's energies favour large dipoles more than r²SCAN's do, so it probably exaggerates differences between layers. The slab's free faces can set its gap. The melt's height is fixed by an assumed volume for each oxide, which the added thickness mostly repeats.", "note": "This is one small glass. Its step scatters from glass to glass by 0.6 to 1.2 V, depending on the layer, so only the mean of many is a prediction. A state's shares are as the DFT code divides it among the atoms, and another division would give other shares.", "zero_of_the_shifts": "The blank only adds HfO₂ to HfO₂, which should shift nothing, yet its vacuum step lies 0.21 ± 0.05 V from that of the stack with no layer, for an unknown cause. So the zero of these shifts is unsure by about that much, and those from the blank were mostly more negative than the measured ones.", "threshold_shift_of_all_cells_V": {"mean": -0.245, "standard_error": 0.067, "cells": 128, "mean_from_the_stack_with_no_layer": -0.032}, "r2SCAN": {"vacuum_step_hafnia_less_silica_eV": -1.467, "slab_gap_eV": 3.521, "highest_filled_state_shares": {"Si": 0.0, "O": 0.95, "Hf": 0.04, "Nb": 0.0}, "lowest_empty_state_shares": {"Si": 0.01, "O": 0.33, "Hf": 0.04, "Nb": 0.62}, "threshold_shift_V": 0.026, "largest_force_left_eV_per_angstrom": 1.043, "dopants": {"Nb": {"effective_coordination_number": 4.36, "oxygen_bond_angstrom": 1.901, "share_of_its_oxygens_on_Si": 0.41, "share_of_its_oxygens_on_Hf": 0.53}}, "Si_O_Si_bridges": 44, "oxygens_on_one_Si": 8, "O_O_bonds": 0}, "structure_from_the_learned_potentials": {"cell_angstrom": [10.5, 10.5, 28.0], "elements": "Si Si Si O O Si O Si O O O O O Si O Si O Si O O O Si O O Si O O O O O Si Si Si O Si Si O Si O O O O Si O Si O O O O O Si Si O O O Si Si O O O Si O O Si O O O O O O O O O O Hf O Hf Hf Hf O O Hf O O O O O O Hf Hf O Hf Hf O O Hf Hf O O Hf Hf Hf O O O Hf O Hf O Hf Hf O O O O O Hf O O Hf O O O O O O O O O O Hf O O O O O Hf O O Hf O O O Hf O Nb O O O O O O Nb Nb O O O Nb", "tags": "01111111100001010101110111110010001100111110011111000000000100001001011121112222112112211221212212122121211122121112112211112121121122212122222111111111111111", "positions_angstrom": [[6.223, 4.49, 6.422], [6.007, 4.226, 9.482], [8.36, 2.761, 10.529], [4.559, 2.308, 12.633], [9.058, 6.04, 12.289], [1.952, 4.56, 10.771], [1.182, 4.687, 9.326], [0.05, 6.467, 11.896], [0.899, 5.092, 11.898], [4.187, 0.811, 5.771], [7.568, 8.087, 5.873], [6.368, 3.982, 7.95], [7.666, 4.291, 5.674], [3.428, 7.105, 10.469], [9.73, 7.758, 7.354], [6.764, 9.597, 12.34], [4.166, 2.169, 7.965], [8.474, 1.549, 13.384], [9.373, 4.705, 7.608], [8.629, 2.432, 12.062], [5.297, 9.374, 13.006], [4.694, 8.571, 14.294], [4.89, 8.663, 6.226], [0.511, 7.538, 13.031], [7.635, 6.75, 12.147], [5.423, 5.712, 9.393], [7.378, 6.911, 10.563], [6.768, 9.834, 10.713], [3.679, 10.112, 8.065], [10.27, 10.38, 7.082], [7.363, 10.486, 9.323], [9.988, 9.17, 8.095], [6.169, 7.696, 6.682], [6.127, 0.39, 8.246], [6.074, 7.14, 9.679], [4.006, 2.401, 11.111], [9.416, 6.224, 5.324], [9.2, 7.764, 5.819], [9.724, 3.274, 9.901], [2.502, 3.055, 11.061], [3.411, 7.632, 13.872], [0.112, 7.199, 10.418], [1.417, 7.954, 9.774], [8.571, 9.499, 8.772], [10.389, 3.931, 8.621], [4.874, 7.809, 10.542], [7.944, 1.433, 9.722], [7.328, 3.986, 10.377], [2.612, 7.1, 9.028], [7.648, 8.278, 12.692], [9.216, 4.729, 5.978], [3.746, 9.859, 6.445], [6.428, 7.874, 8.305], [5.076, 3.48, 5.816], [2.205, 9.547, 5.904], [0.645, 10.102, 5.748], [0.906, 2.618, 6.079], [0.977, 9.071, 8.716], [0.717, 1.18, 5.276], [4.9, 3.379, 10.22], [3.995, 2.358, 6.345], [5.842, 6.102, 6.383], [2.51, 2.918, 5.953], [4.596, 0.791, 8.728], [4.208, 0.976, 10.301], [0.59, 2.769, 7.699], [10.373, 3.712, 5.402], [2.373, 8.225, 11.097], [10.183, 8.895, 5.053], [6.577, 5.824, 12.975], [7.45, 0.349, 13.092], [3.222, 5.589, 11.004], [9.75, 4.693, 21.125], [9.643, 8.837, 17.325], [7.875, 4.832, 17.626], [4.556, 6.091, 19.299], [1.001, 0.558, 21.418], [6.25, 8.466, 22.515], [2.746, 3.22, 22.517], [6.25, 9.94, 21.125], [4.42, 3.356, 19.142], [9.673, 2.268, 18.864], [6.249, 1.968, 20.932], [2.695, 0.577, 17.378], [6.399, 8.946, 17.225], [4.498, 1.923, 22.89], [1.0, 1.928, 22.89], [4.55, 0.866, 19.16], [6.247, 2.269, 18.863], [9.75, 3.222, 22.517], [2.751, 9.943, 21.131], [9.762, 7.344, 18.781], [6.247, 3.219, 22.516], [1.206, 6.223, 15.474], [1.0, 7.176, 22.89], [9.753, 8.471, 22.519], [4.751, 10.368, 17.178], [2.75, 1.97, 20.932], [5.867, 7.582, 14.854], [4.499, 0.556, 21.416], [4.497, 5.805, 21.41], [8.014, 9.972, 17.772], [6.253, 7.217, 20.928], [4.308, 8.63, 18.522], [7.996, 1.924, 22.888], [0.935, 10.052, 17.437], [6.196, 3.654, 17.382], [2.715, 2.143, 18.729], [8.001, 7.173, 22.884], [0.999, 5.81, 21.414], [6.165, 7.544, 18.734], [0.996, 4.37, 22.943], [7.988, 3.432, 19.272], [0.858, 3.355, 18.617], [0.446, 3.698, 15.656], [4.498, 4.364, 22.938], [1.176, 4.913, 17.213], [9.762, 5.802, 17.455], [9.756, 1.972, 20.933], [2.75, 8.469, 22.517], [8.065, 2.545, 14.624], [6.104, 6.154, 17.21], [1.315, 9.13, 15.638], [8.144, 0.814, 19.299], [7.998, 4.366, 22.939], [7.92, 6.139, 19.214], [9.752, 9.943, 21.13], [7.954, 8.58, 19.191], [8.899, 3.132, 17.086], [6.249, 4.69, 21.125], [2.802, 7.351, 18.89], [0.893, 0.837, 19.234], [4.501, 7.171, 22.883], [2.748, 7.22, 20.93], [9.76, 7.222, 20.931], [9.893, 0.922, 17.03], [7.998, 5.805, 21.412], [1.044, 6.073, 19.237], [2.746, 4.692, 21.128], [7.999, 0.555, 21.417], [4.502, 9.613, 22.942], [7.998, 9.615, 22.942], [1.002, 9.618, 22.947], [4.481, 4.727, 17.653], [6.53, 0.912, 17.381], [6.234, 5.756, 14.869], [1.193, 8.562, 18.725], [2.893, 6.112, 17.327], [9.916, 1.106, 14.024], [2.393, 2.51, 14.444], [2.866, 3.552, 17.164], [4.769, 4.548, 15.203], [9.779, 2.335, 15.572], [1.618, 7.678, 14.547], [7.824, 5.272, 15.519], [4.693, 1.488, 15.717], [4.188, 9.436, 15.515], [4.091, 2.686, 14.514]]}, "structure_after_r2SCAN": {"cell_angstrom": [10.5, 10.5, 28.0], "elements": "Si Si Si O O Si O Si O O O O O Si O Si O Si O O O Si O O Si O O O O O Si Si Si O Si Si O Si O O O O Si O Si O O O O O Si Si O O O Si Si O O O Si O O Si O O O O O O O O O O Hf O Hf Hf Hf O O Hf O O O O O O Hf Hf O Hf Hf O O Hf Hf O O Hf Hf Hf O O O Hf O Hf O Hf Hf O O O O O Hf O O Hf O O O O O O O O O O Hf O O O O O Hf O O Hf O O O Hf O Nb O O O O O O Nb Nb O O O Nb", "tags": "01111111100001010101110111110010001100111110011111000000000100001001011121112222112112211221212212122121211122121112112211112121121122212122222111111111111111", "positions_angstrom": [[6.223, 4.49, 6.422], [6.039, 4.217, 9.498], [8.4, 2.785, 10.454], [4.053, 2.264, 12.728], [9.12, 5.836, 12.067], [2.0, 4.571, 10.606], [1.185, 4.782, 9.199], [0.102, 6.337, 11.768], [0.993, 4.992, 11.82], [4.187, 0.811, 5.771], [7.568, 8.087, 5.873], [6.368, 3.982, 7.95], [7.666, 4.291, 5.674], [3.5, 7.132, 10.474], [9.73, 7.758, 7.354], [7.111, 9.56, 12.335], [4.166, 2.169, 7.965], [8.883, 1.485, 13.248], [9.373, 4.705, 7.608], [8.409, 2.41, 12.003], [5.649, 9.416, 13.021], [4.954, 8.406, 14.078], [4.89, 8.663, 6.226], [0.493, 7.395, 12.923], [7.752, 6.635, 11.936], [5.382, 5.68, 9.406], [7.483, 6.887, 10.377], [6.948, 9.952, 10.752], [3.679, 10.112, 8.065], [10.27, 10.38, 7.082], [7.408, 10.544, 9.297], [9.988, 9.17, 8.095], [6.169, 7.696, 6.682], [6.127, 0.39, 8.246], [6.094, 7.09, 9.644], [3.963, 2.379, 11.1], [9.416, 6.224, 5.324], [9.2, 7.764, 5.819], [9.84, 3.27, 9.96], [2.515, 3.045, 10.727], [3.697, 7.628, 13.382], [0.206, 7.116, 10.321], [1.479, 7.951, 9.73], [8.571, 9.499, 8.772], [10.389, 3.931, 8.621], [4.958, 7.806, 10.562], [8.019, 1.517, 9.534], [7.457, 4.075, 10.246], [2.733, 7.176, 8.999], [7.866, 8.132, 12.542], [9.216, 4.729, 5.978], [3.746, 9.859, 6.445], [6.428, 7.874, 8.305], [5.076, 3.48, 5.816], [2.205, 9.547, 5.904], [0.645, 10.102, 5.748], [0.906, 2.618, 6.079], [0.977, 9.071, 8.716], [0.717, 1.18, 5.276], [5.099, 3.303, 10.41], [3.995, 2.358, 6.345], [5.842, 6.102, 6.383], [2.51, 2.918, 5.953], [4.596, 0.791, 8.728], [4.225, 0.96, 10.302], [0.59, 2.769, 7.699], [10.373, 3.712, 5.402], [2.403, 8.228, 11.077], [10.183, 8.895, 5.053], [6.653, 5.694, 12.668], [8.003, 0.115, 13.177], [3.249, 5.598, 10.936], [10.23, 4.582, 20.711], [10.111, 8.833, 16.944], [8.452, 4.655, 17.127], [5.034, 5.92, 18.892], [1.482, 0.447, 21.004], [6.73, 8.356, 22.101], [3.226, 3.109, 22.103], [6.73, 9.83, 20.712], [4.872, 3.161, 18.661], [10.281, 2.153, 18.412], [6.73, 1.857, 20.518], [3.225, 0.334, 17.164], [6.858, 8.756, 16.855], [4.978, 1.812, 22.476], [1.48, 1.818, 22.476], [5.085, 0.686, 18.819], [6.772, 2.106, 18.435], [10.23, 3.111, 22.104], [3.232, 9.832, 20.718], [10.248, 7.325, 18.374], [6.727, 3.108, 22.103], [1.781, 6.377, 15.258], [1.48, 7.066, 22.477], [10.233, 8.36, 22.105], [5.191, 10.083, 16.937], [3.23, 1.86, 20.518], [6.036, 7.314, 14.588], [4.98, 0.446, 21.003], [4.978, 5.694, 20.997], [8.447, 9.86, 17.36], [6.733, 7.106, 20.514], [4.781, 8.411, 18.199], [8.476, 1.813, 22.475], [1.4, 9.99, 16.926], [6.742, 3.494, 16.993], [3.198, 1.94, 18.396], [8.481, 7.063, 22.47], [1.479, 5.699, 21.001], [6.647, 7.331, 18.326], [1.476, 4.26, 22.53], [8.551, 3.25, 18.71], [1.562, 3.234, 18.287], [1.172, 3.85, 14.875], [4.979, 4.254, 22.524], [1.403, 4.794, 16.736], [10.2, 5.943, 16.933], [10.236, 1.862, 20.52], [3.231, 8.358, 22.103], [8.759, 2.303, 14.629], [6.495, 5.975, 16.786], [1.605, 9.214, 15.091], [8.624, 0.709, 18.854], [8.478, 4.255, 22.526], [8.399, 5.962, 18.746], [10.232, 9.832, 20.717], [8.43, 8.445, 18.778], [10.08, 3.417, 16.735], [6.729, 4.579, 20.711], [3.23, 7.141, 18.463], [1.357, 0.712, 18.838], [4.982, 7.061, 22.47], [3.229, 7.109, 20.516], [10.241, 7.112, 20.517], [10.389, 0.929, 16.63], [8.479, 5.694, 20.999], [1.421, 5.993, 18.867], [3.227, 4.582, 20.715], [8.48, 0.444, 21.004], [4.982, 9.502, 22.528], [8.479, 9.504, 22.529], [1.482, 9.508, 22.533], [4.956, 4.548, 17.226], [6.912, 0.749, 16.956], [6.467, 5.487, 14.563], [1.704, 8.426, 18.164], [3.268, 5.732, 17.039], [10.514, 1.256, 13.336], [2.078, 1.558, 14.887], [3.386, 3.221, 16.534], [5.089, 4.226, 14.931], [10.738, 2.265, 15.036], [1.927, 7.711, 14.112], [8.148, 5.056, 15.049], [4.947, 1.209, 15.296], [4.398, 9.108, 15.386], [3.78, 2.389, 14.711]]}, "run_times": ["melt and quench of 2 cells with the learned potential PET-MAD, 64 runs (158 atoms): 1,985 to 5,702 s each on 4 vCPUs (AMD EPYC, Intel Xeon).", "r²SCAN relaxation, 128 runs (158 atoms): 85 to 743 s each on 16 vCPUs (AMD EPYC, Intel Xeon).", "HSE06 single point, 4 runs (158 atoms): 402 to 542 s each on 16 vCPUs (AMD EPYC)."]}